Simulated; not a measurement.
{"film": "amorphous La₂Si₂O₇", "gas": "CH₃OH", "bond": "La–O", "reaction": "La–O + CH₃OH → La–OCH₃ + H–O", "method": "Plane-wave PAW DFT in VASP 6.6.1, at Γ, in fixed periodic cells with one molecule and no spin. The learned potential PET-MAD, with D3(BJ), proposed paths from each bond's roomiest sides, chose the bonds that DFT repeats, and chose the optimiser's steps. r²SCAN+rVV10 converged every minimum and saddle on its own forces at 400 eV, and relaxed down both sides of each saddle. Vibrations, and the energies that an outcome or a doubt quotes, are also at those settings. The other energies are single points at those structures, at 600 eV and with harder PAW datasets for most non-metals, in r²SCAN+rVV10, r²SCAN, rev-vdW-DF2 and PBE0-D3(BJ), of which the last three may prefer other structures. The top and the products were also tried as a triplet and with opposed spins, in r²SCAN+rVV10.", "cells": "The film is modelled by 6 periodic cells, with no surface, which were chosen from 8 for a low energy, a wide gap and few dangling bonds. First the learned potential PET-MAD-S 1.6 quenched them from the melt at a median of about 70 K/ps, with springs to keep hot anions from pairing. r²SCAN, in an earlier build of our DFT code, then aged each by keeping whichever of over 100 local disturbances lowered it, and r²SCAN+rVV10 relaxed it to zero stress. This record uses 3 of them, with their atoms relaxed again in VASP.", "atoms_in_a_cell": {"La": 20, "O": 70, "Si": 20}, "check_against_measurements": "These reactions missed our check against the literature, which is thin, and covers only H₂O and H₂ at Si–O, Ge–O, Si–Si and Si–N. With zero-point energies, r²SCAN+rVV10's lowest energies of reaction were 0.5 to 1.6 eV under four measured enthalpies, in silica, a sodium silicate and amorphous silicon, with one sign right. That mean error of 1.1 eV, or 530% of their size, misses both our first mark of 35% and the looser 0.3 eV that replaced it. Looking afterwards, we found each measured value between our lowest and typical ones, so these quickly made cells' most strained bonds are probably weaker than those that such measurements see. Only two of three measured orders were right, as H₂ came out harder to free from silicon than from its nitride. Two barriers met their mark of 25% on average, which says little: H₂'s release from silicon was 36% too high, and SiO₂'s typical barrier for H₂O matched a value that a model only extrapolates from the growth of cracks.", "known_errors": "In 14 such reactions of small molecules, all four functionals put the top too low against CCSD(T), by 0.16 to 0.23 eV on average (12 to 18%). So their agreement doesn't bound the error, and a rate may be 10³ to 10⁴ times too high at 25 °C, though tunnelling would raise the true one. Their energies of reaction were 0.03 to 0.05 eV off (4 to 8%). At 26 bonds in films, none of them a sulphide or selenide, our second DFT code agreed in r²SCAN+rVV10 to about 0.01 eV (1 to 2%). So did a 2×2×2 mesh, but for In₂O₃ and silicon's Si–Si, where it was 0.05 to 0.08 eV higher (3 to 13%). The search can miss the molecule's lowest pose near a bond, which leaves a barrier too low. The rest is by the learned potential. In a cell twice as wide, tops moved by 0.05 eV on average (3%) and products by 0.08 eV (13%), mostly down. The choice of random bonds leaves a typical value unsure by about 0.2 eV (11% of a top, and 27% of an energy of reaction), and a lowest value depends on these cells' few most strained bonds. The search is less sure in a film with a metal. In three of six such cases, twice the effort found a top or products 0.3 to 0.4 eV lower (about half the lowest values' mean size). It moved medians by up to 0.4 eV (45% of their mean size) for H₂O, and by up to 1.9 eV (160%) for HBr in Al₂O₃, so a large molecule's typical values in a dense film mean little.", "definitions": "The molecule H–Y splits across one of the film's bonds M–X, to give M–Y and X–H. Here M is La, X is O, and Y is the molecule's O. At a metal, Y usually ends among several cations, of which M is only one and needn't be the nearest, so a film's different bonds can give much the same products. Energies over the free gas include the strain of making room in a cell of fixed volume, which a surface would spare, and which can outweigh the bonds' own energies in a dense film or for a large molecule. The molecule reacts alone, inside the film. A second molecule, a surface, a charge or a radical can lower the barrier greatly. Other reactions, as where H goes to an atom that isn't bonded to M, weren't searched, and may be easier or end lower. These products too may lie lower once they have moved further apart. The top is the path's highest saddle, and the barrier counts from the lowest minimum found before it, which is usually the intact molecule near the bond or bound to M. Its way through the film to that minimum isn't included, and may be the slower step. The potential also proposed other forms of the molecule and of the products near the path's two ends, and the ways between those and the path weren't followed. The energy of reaction is that of the products' lowest form found. Where the film relaxed lower once the gas was taken away, energies count from that. Rates are for one bond, by harmonic transition-state theory, with no tunnelling or back reaction. Only the molecule, M, X and X's own H vibrate, none more softly than 60 cm⁻¹. A prefactor goes with the barrier as given, and so holds the zero-point term. The rate at 1 bar is the rate once there times the chance that a molecule is there, in equilibrium with an ideal gas, and free energies have each gas at 1 bar. The film needn't last at these temperatures.", "search": "The cells have 403 such bonds. The potential searched 24 at random, and 24 more whose tops or products were their cell's lowest in a quicker look at the rest. At the random ones it found a saddle at 14, the molecule falling apart once it was put there at 5, products that didn't last at 4 and other bonds reacting too or instead at 1. Those counts aren't DFT's.", "summary_eV": {"the lowest top over the free gas": {"r²SCAN+rVV10": -0.6, "r²SCAN": -0.11, "rev-vdW-DF2": -0.42, "PBE0-D3(BJ)": -0.55, "note": "Of the 5 bonds studied, the molecule falls apart from a start with the bond already open at 1. The lowest start from which it falls apart lies about 1.4 eV over the free gas, in r²SCAN+rVV10."}, "the barrier at the bond with the lowest top": {"r²SCAN+rVV10": 0.43, "r²SCAN": 0.43, "rev-vdW-DF2": 0.4, "PBE0-D3(BJ)": 0.46, "note": "Of the 5 bonds studied, the molecule falls apart from a start with the bond already open at 1."}, "the lowest energy of reaction": {"r²SCAN+rVV10": -1.16, "r²SCAN": -0.66, "rev-vdW-DF2": -0.92, "PBE0-D3(BJ)": -1.03, "note": "M and X stay bonded."}, "a typical top over the free gas": {"r²SCAN+rVV10": 1.74, "r²SCAN": 2.23, "rev-vdW-DF2": 1.94, "PBE0-D3(BJ)": 1.7, "note": "It's over 2 bonds. Of the 3 typical bonds studied, the molecule falls apart from a start with the bond already open at 1."}, "a typical barrier": {"note": "None is given at a metal, where it would mostly measure dragging a bound molecule from another cation to a crowded bond."}, "a typical energy of reaction": {"r²SCAN+rVV10": 1.01, "r²SCAN": 1.5, "rev-vdW-DF2": 1.26, "PBE0-D3(BJ)": 0.95, "note": "It's over 3 bonds."}}, "methods_agree_on": {"the sign of the lowest energy of reaction": true, "the sign of a typical energy of reaction": true, "the order of the bonds' tops": true, "the order of their energies of reaction": true}, "bonds": [{"cell": 1, "atoms_M_and_X": [14, 78], "chosen_for": "being typical", "outcome": "With the bond already open, the molecule falls apart. It was let go from a structure that the potential had relaxed with the molecule held together, which is no minimum, and which r²SCAN+rVV10 at 400 eV puts about 1.4 eV over the free gas. ", "over_the_free_gas_and_the_bare_film_eV": {"products": {"r²SCAN+rVV10": 1.11, "r²SCAN": 1.6, "rev-vdW-DF2": 1.35, "PBE0-D3(BJ)": 1.05}}, "r²SCAN+rVV10": {"zero-point_energies_to_add_eV": {"products": 0.09}, "bare_film": {"M's_neighbours_Å": "O 2.41, O 2.45, O 2.50, O 2.51, O 2.51, O 2.64, O 2.66", "X's_neighbours_Å": "Si 1.64, La 2.51, La 2.53", "angles_at_X_from_M_degrees": [97, 136], "distances_Å": {"M–X": 2.51}, "Bader_charges": {"M": 2.21, "X": -1.54}, "gap_at_Γ_eV": {"r²SCAN+rVV10": 4.9, "PBE0-D3(BJ)": 6.96}}, "products": {"distances_Å": {"M–X": 4.32, "M–Y": 2.39, "Y–H": 1.41, "X–H": 1.05}, "Bader_charges": {"M": 2.18, "X": -1.51, "Y": -1.24, "H": 0.65}, "Y's_neighbours_Å": "C 1.41, La 2.39, La 2.55", "other_bonds_changed": {"made": {"La–O(Y)": 1, "La–O": 1, "La(M)–O": 1, "La(M)–C": 1}, "parted": {"La–O": 1, "La(M)–O": 2}}, "gap_at_Γ_eV": {"r²SCAN+rVV10": 4.78, "PBE0-D3(BJ)": 6.83}}, "atoms_about_M_in_the_products_Å": "La(M) 0.00 0.00 0.00; O 1.92 1.01 -0.94; O(Y) 0.38 -1.12 -2.07; O -0.68 -1.54 1.72; O -2.42 0.29 -0.36; O 1.99 -1.68 -0.14; O 1.37 -0.03 2.23; H -0.22 0.82 -2.49; C -0.48 -0.22 -2.71; H -1.52 -0.35 -2.39; O -1.82 -2.70 -0.55; H(H) -0.18 -2.31 -2.57; H -0.45 -0.30 -3.80; La 2.92 -0.99 -2.29; Si -2.21 -3.05 -2.07; O(X) -0.84 -3.00 -3.00; O -3.26 -1.95 -2.84; O 1.77 -0.36 -4.51; O -2.87 -4.48 -2.30; Si -3.19 -1.99 -4.51; La -0.30 -2.60 -5.54; O -2.71 -3.40 -5.11; O 0.27 -4.97 -4.74", "rates": {"25 °C": {"free_energy_of_reaction_eV": 1.77}, "400 °C": {"free_energy_of_reaction_eV": 2.54}, "900 °C": {"free_energy_of_reaction_eV": 3.52}}}}, {"cell": 1, "atoms_M_and_X": [18, 65], "chosen_for": "being typical", "outcome": "The path has one saddle. The barrier counts from another minimum of the molecule's, which lies 0.25 eV under the path's start.", "over_the_free_gas_and_the_bare_film_eV": {"before the top": {"r²SCAN+rVV10": 0.69, "r²SCAN": 1.19, "rev-vdW-DF2": 0.99, "PBE0-D3(BJ)": 0.69}, "top": {"r²SCAN+rVV10": 1.83, "r²SCAN": 2.34, "rev-vdW-DF2": 2.05, "PBE0-D3(BJ)": 1.89}, "products": {"r²SCAN+rVV10": 1.31, "r²SCAN": 1.82, "rev-vdW-DF2": 1.55, "PBE0-D3(BJ)": 1.35}}, "barrier_eV": {"r²SCAN+rVV10": 1.14, "r²SCAN": 1.15, "rev-vdW-DF2": 1.06, "PBE0-D3(BJ)": 1.21}, "r²SCAN+rVV10": {"zero-point_energies_to_add_eV": {"before the top": 0.12, "top": 0.08, "products": 0.12}, "top's_imaginary_wavenumber_with_the_rest_of_the_film_held_per_cm": 482, "bare_film": {"M's_neighbours_Å": "O 2.39, O 2.41, O 2.43, O 2.44, O 2.45, O 2.54, O 2.64, O 3.03", "X's_neighbours_Å": "Si 1.64, La 2.52, La 2.64, La 2.86", "angles_at_X_from_M_degrees": [94, 98, 113], "distances_Å": {"M–X": 2.64}, "Bader_charges": {"M": 2.22, "X": -1.56}, "gap_at_Γ_eV": {"r²SCAN+rVV10": 4.9, "PBE0-D3(BJ)": 6.96}}, "before the top": {"distances_Å": {"M–X": 2.68, "M–Y": 2.5, "Y–H": 1.02, "X–H": 3.94}, "Bader_charges": {"M": 2.23, "X": -1.56, "Y": -1.26, "H": 0.64}, "Y's_neighbours_Å": "H 1.02, C 1.42, La 2.50, La 3.05", "other_bonds_changed": {"made": {"La–O": 1}, "parted": {"La–O": 1}}, "gap_at_Γ_eV": {"r²SCAN+rVV10": 4.9, "PBE0-D3(BJ)": 7.0}}, "top": {"distances_Å": {"M–X": 3.06, "M–Y": 2.59, "Y–H": 2.13, "X–H": 0.97}, "Bader_charges": {"M": 2.23, "X": -1.46, "Y": -1.26, "H": 0.63}, "other_bonds_changed": {"made": {"La–O(Y)": 1}, "parted": {"La–O(X)": 1}}, "gap_at_Γ_eV": {"r²SCAN+rVV10": 4.34, "PBE0-D3(BJ)": 6.42}}, "products": {"distances_Å": {"M–X": 3.79, "M–Y": 2.49, "Y–H": 3.4, "X–H": 0.98}, "Bader_charges": {"M": 2.23, "X": -1.5, "Y": -1.25, "H": 0.67}, "Y's_neighbours_Å": "C 1.41, La 2.49, La 2.50", "other_bonds_changed": {"made": {"La–C": 1, "La–O(Y)": 1}, "parted": {"La–O": 1}}, "gap_at_Γ_eV": {"r²SCAN+rVV10": 4.45, "PBE0-D3(BJ)": 6.55}}, "atoms_about_M_at_the_top_Å": "La(M) 0.00 0.00 0.00; O -1.43 -0.87 1.70; O 1.84 -0.14 -1.54; O 0.41 1.59 1.81; O -2.08 1.29 -0.15; O 0.99 2.12 -0.84; O -1.92 -1.17 -1.17; O(Y) 1.40 -2.07 0.68; Si 2.39 1.36 -1.19; O(X) 0.19 -2.67 -1.48; C 2.77 -1.85 0.47; Si -1.48 -2.72 -1.35; H 3.14 -1.00 1.05; H 3.05 -1.56 -0.55; H(H) 0.78 -3.26 -0.98; O 0.48 -2.09 3.18; O -1.90 -3.62 -0.11; La 2.35 -2.07 -2.79; La 0.18 -4.06 1.49; H 3.35 -2.75 0.67; Si 2.08 -2.03 3.50; O 0.22 -1.99 -4.09; O -1.91 -3.12 -2.88; O 2.92 -3.97 -1.62; O 2.83 -3.30 2.84; Si -0.86 -3.19 -4.18; O 2.00 -5.24 0.57; O -0.45 -5.53 -1.65", "rates": {"25 °C": {"log10_prefactor_per_s": 13.4, "log10_rate_once_there_per_s": -5.9, "log10_rate_at_1_bar_per_s": -29.1, "its_range_over_the_methods": [-37.7, -29.1], "free_energy_of_reaction_eV": 2.0}, "400 °C": {"log10_prefactor_per_s": 13.4, "log10_rate_once_there_per_s": 4.9, "log10_rate_at_1_bar_per_s": -11.1, "its_range_over_the_methods": [-14.9, -11.1], "free_energy_of_reaction_eV": 2.77}, "900 °C": {"log10_prefactor_per_s": 13.5, "log10_rate_once_there_per_s": 8.6, "log10_rate_at_1_bar_per_s": -4.8, "its_range_over_the_methods": [-7.0, -4.8], "free_energy_of_reaction_eV": 3.74}}}}, {"cell": 1, "atoms_M_and_X": [19, 41], "chosen_for": "being typical", "no_result": "r²SCAN+rVV10 gave no result here. The search hadn't ended after 44 DFT calculations."}, {"cell": 1, "atoms_M_and_X": [20, 43], "chosen_for": "being typical", "outcome": "The path has one saddle. The barrier counts from another minimum of the molecule's, which lies 0.02 eV under the path's start. The products' lowest form is 0.58 eV under the path's own end.", "over_the_free_gas_and_the_bare_film_eV": {"before the top": {"r²SCAN+rVV10": 1.42, "r²SCAN": 1.92, "rev-vdW-DF2": 1.6, "PBE0-D3(BJ)": 1.38}, "top": {"r²SCAN+rVV10": 1.64, "r²SCAN": 2.13, "rev-vdW-DF2": 1.83, "PBE0-D3(BJ)": 1.51}, "products": {"r²SCAN+rVV10": 0.6, "r²SCAN": 1.09, "rev-vdW-DF2": 0.89, "PBE0-D3(BJ)": 0.45}}, "barrier_eV": {"r²SCAN+rVV10": 0.22, "r²SCAN": 0.21, "rev-vdW-DF2": 0.22, "PBE0-D3(BJ)": 0.13}, "r²SCAN+rVV10": {"zero-point_energies_to_add_eV": {"before the top": 0.08, "top": 0.08, "products": 0.08}, "top's_imaginary_wavenumber_with_the_rest_of_the_film_held_per_cm": 286, "bare_film": {"M's_neighbours_Å": "O 2.34, O 2.42, O 2.45, O 2.61, O 2.61, O 2.64, O 2.74", "X's_neighbours_Å": "La 2.37, La 2.38, La 2.41, La 2.74", "angles_at_X_from_M_degrees": [94, 105, 133], "distances_Å": {"M–X": 2.74}, "Bader_charges": {"M": 2.26, "X": -1.36}, "gap_at_Γ_eV": {"r²SCAN+rVV10": 4.9, "PBE0-D3(BJ)": 6.96}}, "before the top": {"distances_Å": {"M–X": 3.63, "M–Y": 2.37, "Y–H": 1.19, "X–H": 3.52}, "Bader_charges": {"M": 2.24, "X": -1.32, "Y": -1.25, "H": 0.62}, "Y's_neighbours_Å": "H 1.19, C 1.41, La 2.37, La 2.59", "other_bonds_changed": {"made": {"La–O": 1, "La–O(Y)": 1}, "parted": {"La–O": 3}}, "gap_at_Γ_eV": {"r²SCAN+rVV10": 4.95, "PBE0-D3(BJ)": 7.01}}, "top": {"distances_Å": {"M–X": 3.98, "M–Y": 2.47, "Y–H": 1.01, "X–H": 1.6}, "Bader_charges": {"M": 2.19, "X": -1.33, "Y": -1.28, "H": 0.67}, "other_bonds_changed": {"made": {"La–O": 5, "La–O(Y)": 1, "La(M)–O": 2, "La(M)–C": 1}, "parted": {"La–O": 8, "La(M)–O": 2}}, "gap_at_Γ_eV": {"r²SCAN+rVV10": 4.61, "PBE0-D3(BJ)": 6.7}}, "products": {"distances_Å": {"M–X": 4.65, "M–Y": 2.4, "Y–H": 3.54, "X–H": 0.99}, "Bader_charges": {"M": 2.21, "X": -1.35, "Y": -1.26, "H": 0.63}, "Y's_neighbours_Å": "C 1.40, La 2.40, La 2.50, La 2.82", "other_bonds_changed": {"made": {"La–O": 9, "La–O(Y)": 2, "La–C": 1, "La(M)–O": 2}, "parted": {"La–O": 7, "La(M)–O": 2}}, "gap_at_Γ_eV": {"r²SCAN+rVV10": 4.78, "PBE0-D3(BJ)": 6.87}}, "atoms_about_M_at_the_top_Å": "La(M) 0.00 0.00 0.00; O 1.62 -1.24 -1.02; O 1.36 1.97 0.04; H -0.42 1.12 -2.13; O(Y) -0.59 -0.95 -2.20; O -2.34 -0.49 0.65; O 1.62 -0.73 1.73; O -0.95 1.05 2.12; O -1.14 2.41 -0.49; C -0.24 0.28 -2.81; H 0.82 0.22 -3.06; H(H) -1.36 -1.56 -2.44; O -2.87 0.86 -2.14; H -0.83 0.46 -3.70; O(X) -1.45 -3.10 -2.03; La -2.94 -2.89 -0.26; La 0.96 -2.96 -2.76; O -4.21 -1.49 -1.92; O -0.33 -3.98 -4.47; La -2.60 -4.30 -3.54; O -4.16 -4.34 -1.81", "rates": {"25 °C": {"log10_prefactor_per_s": 12.8, "log10_rate_once_there_per_s": 9.0, "log10_rate_at_1_bar_per_s": -26.3, "its_range_over_the_methods": [-34.4, -24.0], "free_energy_of_reaction_eV": 1.25}, "400 °C": {"log10_prefactor_per_s": 13.1, "log10_rate_once_there_per_s": 11.4, "log10_rate_at_1_bar_per_s": -10.2, "its_range_over_the_methods": [-13.9, -9.2], "free_energy_of_reaction_eV": 1.98}, "900 °C": {"log10_prefactor_per_s": 13.2, "log10_rate_once_there_per_s": 12.2, "log10_rate_at_1_bar_per_s": -4.6, "its_range_over_the_methods": [-6.7, -4.0], "free_energy_of_reaction_eV": 2.9}}}}, {"cell": 3, "atoms_M_and_X": [12, 85], "chosen_for": "a low top and low products", "outcome": "The path has one saddle. M and X stay bonded in the products.", "over_the_free_gas_and_the_bare_film_eV": {"before the top": {"r²SCAN+rVV10": -1.1, "r²SCAN": -0.6, "rev-vdW-DF2": -0.88, "PBE0-D3(BJ)": -1.02}, "top": {"r²SCAN+rVV10": -0.34, "r²SCAN": 0.17, "rev-vdW-DF2": -0.14, "PBE0-D3(BJ)": -0.17}, "products": {"r²SCAN+rVV10": -1.16, "r²SCAN": -0.66, "rev-vdW-DF2": -0.92, "PBE0-D3(BJ)": -1.03}}, "barrier_eV": {"r²SCAN+rVV10": 0.76, "r²SCAN": 0.77, "rev-vdW-DF2": 0.74, "PBE0-D3(BJ)": 0.85}, "r²SCAN+rVV10": {"zero-point_energies_to_add_eV": {"before the top": 0.07, "top": -0.04, "products": 0.06}, "top's_imaginary_wavenumber_with_the_rest_of_the_film_held_per_cm": 906, "bare_film": {"M's_neighbours_Å": "O 2.16, O 2.36, O 2.58, O 2.64, O 2.74, O 2.79", "X's_neighbours_Å": "La 2.16, La 2.29, La 2.64", "angles_at_X_from_M_degrees": [127, 138], "distances_Å": {"M–X": 2.16}, "Bader_charges": {"M": 2.17, "X": -1.31}, "gap_at_Γ_eV": {"r²SCAN+rVV10": 4.59, "PBE0-D3(BJ)": 6.68}}, "before the top": {"distances_Å": {"M–X": 2.19, "M–Y": 2.63, "Y–H": 1.01, "X–H": 2.95}, "Bader_charges": {"M": 2.19, "X": -1.31, "Y": -1.25, "H": 0.66}, "Y's_neighbours_Å": "H 1.01, C 1.44, La 2.63, La 2.82", "other_bonds_changed": {"made": {"La–O(Y)": 1}}, "gap_at_Γ_eV": {"r²SCAN+rVV10": 4.74, "PBE0-D3(BJ)": 6.83}}, "top": {"distances_Å": {"M–X": 2.34, "M–Y": 2.47, "Y–H": 1.2, "X–H": 1.28}, "Bader_charges": {"M": 2.2, "X": -1.33, "Y": -1.22, "H": 0.59}, "other_bonds_changed": {"parted": {"La–O": 1}}, "gap_at_Γ_eV": {"r²SCAN+rVV10": 4.68, "PBE0-D3(BJ)": 6.81}}, "products": {"distances_Å": {"M–X": 2.36, "M–Y": 2.36, "Y–H": 2.73, "X–H": 0.98}, "Bader_charges": {"M": 2.22, "X": -1.34, "Y": -1.24, "H": 0.62}, "Y's_neighbours_Å": "C 1.40, La 2.36, La 2.50", "other_bonds_changed": {"made": {"La–O(Y)": 1}, "parted": {"La–O": 1}}, "gap_at_Γ_eV": {"r²SCAN+rVV10": 4.38, "PBE0-D3(BJ)": 6.49}}, "atoms_about_M_at_the_top_Å": "La(M) 0.00 0.00 0.00; H(H) 2.07 -0.83 -0.64; O(X) 1.22 -1.54 -1.28; O -0.88 0.70 -2.09; O(Y) 2.47 0.15 -0.07; O -2.26 -1.20 -0.08; O -1.29 -0.67 2.12; O 1.23 0.83 2.34; O 1.48 -1.71 1.82; H 2.17 1.26 -1.83; C 2.96 0.96 -1.13; H 3.45 1.86 -0.74; H 3.74 0.44 -1.70; La 0.42 -3.55 -2.16; O 4.26 -1.97 -0.71; La 3.56 -1.82 -3.02; O 2.78 -3.86 -1.87", "rates": {"25 °C": {"log10_prefactor_per_s": 13.8, "log10_rate_once_there_per_s": 0.9, "log10_rate_at_1_bar_per_s": 0.9, "its_range_over_the_methods": [-0.6, 1.3], "free_energy_of_reaction_eV": -0.56}, "400 °C": {"log10_prefactor_per_s": 12.9, "log10_rate_once_there_per_s": 7.2, "log10_rate_at_1_bar_per_s": 6.2, "its_range_over_the_methods": [2.5, 6.2], "free_energy_of_reaction_eV": 0.12}, "900 °C": {"log10_prefactor_per_s": 12.6, "log10_rate_once_there_per_s": 9.3, "log10_rate_at_1_bar_per_s": 5.4, "its_range_over_the_methods": [3.2, 5.4], "free_energy_of_reaction_eV": 0.99}}}, "doubts": ["Some of these results are doubtful; see the notes after them."], "notes_on_the_results": {"doubts": ["Before the top, the reacting atoms have an imaginary vibration, of 223 cm⁻¹, so a lower structure may lie near."]}}, {"cell": 3, "atoms_M_and_X": [12, 86], "chosen_for": "a low top", "outcome": "The path has one saddle. The barrier counts from another minimum of the molecule's, which lies 0.07 eV under the path's start.", "over_the_free_gas_and_the_bare_film_eV": {"before the top": {"r²SCAN+rVV10": -1.03, "r²SCAN": -0.55, "rev-vdW-DF2": -0.82, "PBE0-D3(BJ)": -1.01}, "top": {"r²SCAN+rVV10": -0.6, "r²SCAN": -0.11, "rev-vdW-DF2": -0.42, "PBE0-D3(BJ)": -0.55}, "products": {"r²SCAN+rVV10": -0.7, "r²SCAN": -0.22, "rev-vdW-DF2": -0.5, "PBE0-D3(BJ)": -0.69}}, "barrier_eV": {"r²SCAN+rVV10": 0.43, "r²SCAN": 0.43, "rev-vdW-DF2": 0.4, "PBE0-D3(BJ)": 0.46}, "r²SCAN+rVV10": {"zero-point_energies_to_add_eV": {"before the top": 0.08, "top": 0.02, "products": 0.07}, "top's_imaginary_wavenumber_with_the_rest_of_the_film_held_per_cm": 77, "bare_film": {"M's_neighbours_Å": "O 2.16, O 2.36, O 2.58, O 2.64, O 2.74, O 2.79", "X's_neighbours_Å": "Si 1.64, La 2.36, La 2.85", "angles_at_X_from_M_degrees": [101, 165], "distances_Å": {"M–X": 2.36}, "Bader_charges": {"M": 2.17, "X": -1.55}, "gap_at_Γ_eV": {"r²SCAN+rVV10": 4.59, "PBE0-D3(BJ)": 6.68}}, "before the top": {"distances_Å": {"M–X": 2.42, "M–Y": 2.46, "Y–H": 1.02, "X–H": 3.4}, "Bader_charges": {"M": 2.18, "X": -1.55, "Y": -1.25, "H": 0.66}, "Y's_neighbours_Å": "H 1.02, C 1.42, La 2.46", "other_bonds_changed": {"made": {"La–O(X)": 1}, "parted": {"La–O(X)": 1}}, "gap_at_Γ_eV": {"r²SCAN+rVV10": 4.67, "PBE0-D3(BJ)": 6.76}}, "top": {"distances_Å": {"M–X": 2.81, "M–Y": 2.43, "Y–H": 1.1, "X–H": 1.35}, "Bader_charges": {"M": 2.14, "X": -1.53, "Y": -1.23, "H": 0.64}, "other_bonds_changed": {"made": {"La–O(Y)": 1, "La(M)–C": 1, "La–O(X)": 1}, "parted": {"La–O(X)": 1}}, "gap_at_Γ_eV": {"r²SCAN+rVV10": 4.67, "PBE0-D3(BJ)": 6.8}}, "products": {"distances_Å": {"M–X": 2.91, "M–Y": 2.34, "Y–H": 1.48, "X–H": 1.03}, "Bader_charges": {"M": 2.13, "X": -1.51, "Y": -1.23, "H": 0.65}, "Y's_neighbours_Å": "C 1.41, La 2.34, La 2.63", "other_bonds_changed": {"made": {"La–O(Y)": 1, "La(M)–C": 1, "La–O(X)": 1}, "parted": {"La–O(X)": 1}}, "gap_at_Γ_eV": {"r²SCAN+rVV10": 4.69, "PBE0-D3(BJ)": 6.8}}, "atoms_about_M_at_the_top_Å": "La(M) 0.00 0.00 0.00; O 1.00 -1.23 -1.48; O(Y) 0.72 2.01 -1.17; O -2.37 -0.79 -0.07; H(H) 0.18 1.54 -2.00; H 2.33 0.72 -0.70; O -1.39 -0.29 2.12; O 1.46 -1.17 1.74; O(X) -0.88 0.89 -2.52; O 1.28 1.35 2.12; C 2.12 1.76 -1.03; H 2.53 2.44 -0.28; H 2.64 1.92 -1.97; O 0.78 3.97 0.85; O -1.48 -1.86 -3.46; Si -2.02 1.87 -3.18; La -0.91 4.20 -0.79; O 2.11 0.53 -3.91; O -3.46 1.40 -2.60; La 0.00 -0.27 -4.69; O -1.50 3.40 -3.02; O 1.78 4.69 -1.46; O -2.09 1.32 -4.74", "rates": {"25 °C": {"log10_prefactor_per_s": 13.4, "log10_rate_once_there_per_s": 6.1, "log10_rate_at_1_bar_per_s": 6.1, "its_range_over_the_methods": [4.6, 6.6], "free_energy_of_reaction_eV": -0.07}, "400 °C": {"log10_prefactor_per_s": 12.8, "log10_rate_once_there_per_s": 9.6, "log10_rate_at_1_bar_per_s": 7.2, "its_range_over_the_methods": [3.5, 7.2], "free_energy_of_reaction_eV": 0.68}, "900 °C": {"log10_prefactor_per_s": 12.7, "log10_rate_once_there_per_s": 10.8, "log10_rate_at_1_bar_per_s": 5.5, "its_range_over_the_methods": [3.4, 5.5], "free_energy_of_reaction_eV": 1.64}}}}], "run_times": ["r²SCAN+rVV10 relaxation of the film alone, in VASP, 3 runs (110 atoms): 386 to 2,572 s each on 16 vCPUs (AMD EPYC, Intel Xeon).", "a search for the reaction's paths with the learned potential PET-MAD and D3(BJ), 3 runs (116 atoms): 4,591 to 5,348 s each on 8 vCPUs (Intel Xeon).", "r²SCAN+rVV10 search for the saddle and its two sides, in VASP, with the learned potential PET-MAD choosing the steps, 6 runs (116 atoms): 1,599 to 29,152 s each on 16 vCPUs (AMD EPYC, Intel Xeon).", "r²SCAN+rVV10 relaxation of the products, in VASP, with the learned potential PET-MAD choosing the steps, 6 runs (116 atoms): 471 to 4,342 s each on 16 vCPUs (AMD EPYC).", "single points in r²SCAN+rVV10, then rev-vdW-DF2, then r²SCAN, then PBE0-D3(BJ), in VASP, 16 runs (6 to 116 atoms): 226 to 8,890 s each on 16 vCPUs (AMD EPYC, Intel Xeon).", "r²SCAN+rVV10 vibrations of the reacting atoms, by finite differences, in VASP, 18 runs (110 to 116 atoms): 1,700 to 19,760 s each on 16 vCPUs (AMD EPYC, Intel Xeon).", "r²SCAN+rVV10 single points with no spin, opposed spins and as a triplet, in VASP, 9 runs (116 atoms): 1,708 to 4,952 s each on 16 vCPUs (AMD EPYC, Intel Xeon).", "r²SCAN+rVV10 relaxation of the film once the gas is taken out, in VASP, with the learned potential PET-MAD choosing the steps, 5 runs (110 atoms): 916 to 4,044 s each on 16 vCPUs (AMD EPYC, Intel Xeon).", "r²SCAN+rVV10 relaxation and vibrations of the free gas, in VASP (6 atoms): 964 s on 16 vCPUs (AMD EPYC)."]}